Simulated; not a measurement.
{"material": "amorphous SiO₂/largely crystalline HfO₂ with an oxide layer of 50% La and 50% Y", "family": "dipole layers between amorphous silica and largely crystalline hafnia", "design": {"dopant": "Y", "codopant": "La", "share": 50}, "added_cations_1e14_per_cm2": {"La": 3.63, "Y": 3.63}, "method": "Learned potentials made this structure. NEP89 quenched the two films, and PET-MAD relaxed them, and then, with every mass set to 25 u, melted the middle of the stack at 5000 K, held it at 3200 K for 4.5 ps, cooled it to 1400 K in 9 ps and then to 100 K, and relaxed it. r²SCAN at 500 eV (PAW, Γ point, dipole correction) then relaxed it for up to 12 steps, towards 0.12 eV/Å. Atoms tagged 0 stayed where the potentials put them, and those tagged 2 moved as one body. The undoped stacks' and crystalline oxides' values were calculated beforehand in the DFT code, with the same PAW files. A threshold shift is the vacuum step of a blank, which is the same stack with a layer of HfO₂, less this stack's.", "check_against_measurements": "This method missed its check: for six elements, differences between mean shifts were 0.32 V off, where 0.25 was allowed and predicting no change gives 0.44. That supports a large change's direction, and not its size. The other quantities are unchecked. Measured with Y alone, in other stacks: −0.14 V for 0.1 nm of its oxide, and −0.22 V for 0.7 nm (Zheng et al., IEEE Transactions on Electron Devices, 2022).", "limits": "There is no silicon channel, gate metal or fixed charge, and the layer was put at the interface by hand. The potentials have no explicit long-range electrostatics. PET-MAD's energies favour large dipoles more than r²SCAN's do, so it probably exaggerates differences between layers. The slab's free faces can set its gap. The melt's height is fixed by an assumed volume for each oxide, which the added thickness mostly repeats.", "note": "This is one small glass. Its step scatters from glass to glass by 0.6 to 1.2 V, depending on the layer, so only the mean of many is a prediction. A state's shares are as the DFT code divides it among the atoms, and another division would give other shares.", "zero_of_the_shifts": "The blank only adds HfO₂ to HfO₂, which should shift nothing, yet its vacuum step lies 0.26 ± 0.05 V from that of the stack with no layer, for an unknown cause. So the zero of these shifts is unsure by about that much, and those from the blank were mostly more negative than the measured ones.", "threshold_shift_of_all_cells_V": {"mean": -0.47, "standard_error": 0.073, "cells": 127, "mean_from_the_stack_with_no_layer": -0.209}, "r2SCAN": {"vacuum_step_hafnia_less_silica_eV": -1.718, "slab_gap_eV": 4.189, "highest_filled_state_shares": {"Si": 0.03, "O": 0.95, "Hf": 0.0, "Y": 0.01, "La": 0.0}, "lowest_empty_state_shares": {"Si": 0.0, "O": 0.45, "Hf": 0.45, "Y": 0.01, "La": 0.09}, "threshold_shift_V": 0.113, "largest_force_left_eV_per_angstrom": 0.102, "dopants": {"La": {"effective_coordination_number": 6.26, "oxygen_bond_angstrom": 2.479, "share_of_its_oxygens_on_Si": 0.39, "share_of_its_oxygens_on_Hf": 0.65}, "Y": {"effective_coordination_number": 4.98, "oxygen_bond_angstrom": 2.237, "share_of_its_oxygens_on_Si": 0.55, "share_of_its_oxygens_on_Hf": 0.45}}, "Si_O_Si_bridges": 41, "oxygens_on_one_Si": 14, "O_O_bonds": 0}, "structure_from_the_learned_potentials": {"cell_angstrom": [10.5, 10.5, 30.0], "elements": "Si Si O O Si O O Si O Si Si Si O O O O Si Si O O O O Si O O O O O Si O Si O O O O O Si O Si O Si O O O O O O O O O Si O Si Si Si Si O Si O O O O O Si Si O O O O O O Si O Hf O Hf O O O O O O O O O Hf O Hf Hf O O O O O O Hf Hf O Hf Hf O O O O O O Hf Hf O Hf Hf Hf O O Hf O Hf O O Hf O Hf O O Hf Hf O Hf O O O O O O Hf O O O O Hf O Hf O O O O Y O Y O La O Y O Y O O O O La La O La O", "tags": "01100001000110100010110101011010010101101011100000010111000111101101010122212111112121121221121211112112222111212221222222221211222111221122111111111111111111111111", "positions_angstrom": [[4.136, 7.156, 6.612], [7.448, 9.214, 13.023], [2.082, 9.446, 14.774], [8.192, 3.64, 8.93], [0.783, 10.255, 6.264], [3.46, 0.611, 9.296], [5.888, 6.121, 8.831], [5.114, 7.256, 12.321], [10.328, 5.417, 8.209], [1.398, 2.364, 6.757], [1.23, 7.497, 6.183], [7.654, 5.527, 12.387], [8.322, 9.253, 11.633], [1.045, 3.868, 6.334], [2.41, 2.75, 10.066], [9.166, 0.664, 9.129], [3.33, 0.616, 7.689], [4.938, 7.411, 9.227], [8.341, 5.307, 13.839], [4.761, 0.127, 7.149], [5.255, 2.257, 13.677], [10.317, 4.838, 10.654], [5.347, 4.935, 7.808], [3.354, 1.164, 11.942], [4.253, 4.158, 8.718], [6.043, 5.871, 12.644], [7.31, 9.97, 7.365], [1.339, 6.722, 10.166], [9.294, 7.998, 11.255], [4.71, 5.647, 6.493], [9.035, 3.838, 10.353], [0.608, 2.029, 8.138], [0.932, 1.259, 5.628], [1.095, 0.59, 10.392], [3.703, 7.352, 8.171], [2.814, 5.006, 10.856], [5.804, 9.42, 7.433], [4.77, 3.203, 11.144], [9.197, 5.698, 15.147], [8.168, 1.87, 6.983], [10.485, 1.446, 9.559], [9.794, 10.191, 6.86], [8.072, 8.371, 14.24], [7.194, 0.219, 13.514], [3.869, 7.124, 13.34], [0.265, 6.257, 5.74], [1.03, 7.616, 7.812], [5.348, 8.243, 6.365], [2.071, 10.156, 7.282], [5.714, 8.797, 8.937], [7.937, 3.423, 7.357], [9.862, 2.476, 10.64], [8.584, 0.428, 7.607], [2.594, 1.2, 10.506], [3.629, 3.824, 10.158], [1.276, 5.45, 11.156], [6.418, 3.913, 7.18], [10.377, 4.962, 6.647], [2.784, 7.264, 5.755], [4.6, 7.313, 10.791], [0.104, 8.08, 12.171], [7.91, 4.202, 11.475], [7.702, 2.684, 15.41], [0.256, 6.779, 8.978], [4.174, 2.505, 12.522], [8.299, 6.748, 11.626], [2.973, 2.084, 7.059], [9.566, 7.698, 9.648], [0.846, 8.879, 5.413], [1.143, 5.488, 12.771], [8.918, 4.305, 6.402], [1.25, 0.268, 15.256], [3.499, 0.291, 24.523], [10.118, 7.289, 23.06], [5.985, 2.039, 22.76], [8.8, 5.463, 20.387], [5.982, 5.538, 22.767], [4.59, 9.33, 18.292], [2.327, 3.99, 20.776], [2.309, 3.68, 18.169], [1.55, 1.623, 19.949], [9.844, 9.496, 19.851], [0.733, 9.037, 22.767], [4.864, 3.719, 20.728], [0.731, 5.54, 22.773], [0.744, 3.526, 19.547], [4.396, 1.941, 18.73], [2.206, 2.04, 24.152], [6.067, 0.386, 18.067], [8.747, 3.788, 24.528], [8.708, 2.044, 22.564], [5.07, 5.611, 18.878], [7.156, 10.324, 16.504], [3.461, 2.046, 22.568], [7.024, 2.172, 18.267], [10.118, 3.789, 23.057], [3.352, 2.16, 20.517], [7.92, 8.173, 18.158], [3.392, 2.519, 16.864], [5.712, 3.624, 18.77], [5.983, 9.038, 22.764], [2.84, 6.792, 15.675], [9.82, 3.803, 20.966], [3.459, 9.037, 22.571], [3.496, 3.788, 24.526], [8.705, 5.538, 22.571], [2.204, 5.538, 24.156], [0.722, 7.783, 19.535], [6.776, 10.097, 19.804], [8.068, 8.742, 20.257], [2.204, 9.037, 24.155], [3.678, 5.562, 20.383], [8.747, 0.291, 24.518], [8.746, 7.289, 24.53], [7.454, 9.037, 24.152], [4.533, 7.34, 20.94], [10.122, 0.289, 23.051], [6.306, 3.788, 24.577], [3.456, 5.538, 22.57], [7.455, 2.04, 24.148], [3.496, 7.288, 24.525], [4.871, 0.289, 23.053], [6.308, 0.291, 24.578], [1.056, 3.787, 24.584], [6.777, 6.553, 17.948], [7.453, 5.537, 24.155], [2.117, 0.908, 16.558], [6.493, 1.298, 14.97], [1.058, 0.29, 24.578], [1.056, 7.291, 24.587], [6.305, 7.289, 24.58], [2.297, 6.515, 19.336], [9.857, 7.145, 20.921], [4.375, 0.39, 20.94], [4.868, 3.788, 23.052], [8.708, 9.035, 22.569], [8.2, 5.862, 16.459], [7.297, 6.863, 20.195], [0.734, 2.041, 22.764], [4.868, 7.287, 23.054], [4.864, 0.984, 16.294], [3.945, 9.117, 20.194], [7.542, 4.692, 18.791], [2.057, 9.263, 19.76], [3.169, 3.587, 13.154], [10.167, 4.416, 15.552], [1.172, 3.499, 13.963], [10.292, 5.37, 18.947], [8.597, 3.467, 17.117], [5.961, 8.568, 12.69], [4.495, 5.177, 14.83], [5.042, 3.797, 16.858], [8.906, 8.697, 16.157], [10.354, 10.318, 15.991], [1.475, 7.564, 13.677], [2.583, 3.906, 15.615], [1.037, 1.418, 14.184], [10.264, 6.931, 15.13], [0.37, 8.007, 17.676], [0.47, 0.313, 18.32], [4.128, 8.726, 15.989], [5.596, 6.992, 16.406], [1.398, 5.722, 16.987], [10.153, 2.473, 18.201]]}, "structure_after_r2SCAN": {"cell_angstrom": [10.5, 10.5, 30.0], "elements": "Si Si O O Si O O Si O Si Si Si O O O O Si Si O O O O Si O O O O O Si O Si O O O O O Si O Si O Si O O O O O O O O O Si O Si Si Si Si O Si O O O O O Si Si O O O O O O Si O Hf O Hf O O O O O O O O O Hf O Hf Hf O O O O O O Hf Hf O Hf Hf O O O O O O Hf Hf O Hf Hf Hf O O Hf O Hf O O Hf O Hf O O Hf Hf O Hf O O O O O O Hf O O O O Hf O Hf O O O O Y O Y O La O Y O Y O O O O La La O La O", "tags": "01100001000110100010110101011010010101101011100000010111000111101101010122212111112121121221121211112112222111212221222222221211222111221122111111111111111111111111", "positions_angstrom": [[4.136, 7.156, 6.612], [7.278, 9.171, 12.91], [1.903, 9.365, 14.618], [8.192, 3.64, 8.93], [0.783, 10.255, 6.264], [3.46, 0.611, 9.296], [5.888, 6.121, 8.831], [4.97, 7.196, 12.293], [10.328, 5.417, 8.209], [1.398, 2.364, 6.757], [1.23, 7.497, 6.183], [7.497, 5.455, 12.294], [8.126, 9.174, 11.51], [1.045, 3.868, 6.334], [2.377, 2.712, 10.069], [9.166, 0.664, 9.129], [3.33, 0.616, 7.689], [4.938, 7.411, 9.227], [8.156, 5.214, 13.746], [4.761, 0.127, 7.149], [5.082, 2.29, 13.697], [10.253, 4.834, 10.642], [5.347, 4.935, 7.808], [3.325, 1.057, 11.917], [4.253, 4.158, 8.718], [5.892, 5.806, 12.558], [7.31, 9.97, 7.365], [1.297, 6.73, 10.199], [9.126, 7.927, 11.176], [4.71, 5.647, 6.493], [9.001, 3.804, 10.352], [0.608, 2.029, 8.138], [0.932, 1.259, 5.628], [1.066, 0.546, 10.373], [3.703, 7.352, 8.171], [2.761, 4.983, 10.813], [5.804, 9.42, 7.433], [4.7, 3.17, 11.153], [8.973, 5.524, 15.087], [8.168, 1.87, 6.983], [10.482, 1.441, 9.552], [9.794, 10.191, 6.86], [7.909, 8.3, 14.099], [7.01, 0.178, 13.391], [3.73, 7.068, 13.318], [0.265, 6.257, 5.74], [1.03, 7.616, 7.812], [5.348, 8.243, 6.365], [2.071, 10.156, 7.282], [5.714, 8.797, 8.937], [7.937, 3.423, 7.357], [9.87, 2.466, 10.651], [8.584, 0.428, 7.607], [2.561, 1.152, 10.489], [3.59, 3.798, 10.137], [1.224, 5.414, 11.132], [6.418, 3.913, 7.18], [10.377, 4.962, 6.647], [2.784, 7.264, 5.755], [4.499, 7.286, 10.758], [-0.105, 8.009, 12.14], [7.828, 4.11, 11.44], [7.524, 2.532, 15.324], [0.256, 6.779, 8.978], [4.05, 2.439, 12.485], [8.13, 6.666, 11.505], [2.973, 2.084, 7.059], [9.507, 7.654, 9.592], [0.846, 8.879, 5.413], [1.073, 5.417, 12.744], [8.918, 4.305, 6.402], [0.996, 0.133, 15.107], [3.099, 0.023, 24.363], [9.719, 7.021, 22.899], [5.585, 1.771, 22.599], [8.47, 5.204, 20.228], [5.583, 5.27, 22.606], [4.261, 9.112, 18.097], [1.99, 3.723, 20.665], [2.071, 3.479, 18.082], [1.252, 1.37, 19.796], [9.501, 9.284, 19.728], [0.334, 8.769, 22.607], [4.527, 3.47, 20.575], [0.332, 5.272, 22.612], [0.432, 3.272, 19.42], [4.112, 1.694, 18.57], [1.806, 1.772, 23.991], [5.75, 0.182, 17.92], [8.348, 3.52, 24.368], [8.308, 1.776, 22.404], [4.743, 5.371, 18.727], [6.874, 10.133, 16.367], [3.061, 1.778, 22.407], [6.74, 1.941, 18.145], [9.719, 3.521, 22.896], [3.041, 1.907, 20.358], [7.568, 7.97, 18.013], [3.119, 2.333, 16.726], [5.415, 3.388, 18.63], [5.584, 8.77, 22.604], [2.563, 6.659, 15.564], [9.469, 3.536, 20.807], [3.06, 8.769, 22.41], [3.097, 3.52, 24.366], [8.306, 5.27, 22.411], [1.805, 5.27, 23.996], [0.395, 7.591, 19.435], [6.382, 9.826, 19.673], [7.718, 8.502, 20.091], [1.805, 8.769, 23.994], [3.329, 5.3, 20.214], [8.348, 0.024, 24.358], [8.346, 7.021, 24.369], [7.054, 8.769, 23.992], [4.161, 7.077, 20.78], [9.722, 0.021, 22.891], [5.906, 3.52, 24.417], [3.056, 5.27, 22.409], [7.056, 1.772, 23.988], [3.096, 7.02, 24.364], [4.472, 0.022, 22.893], [5.909, 0.023, 24.417], [0.656, 3.519, 24.423], [6.469, 6.324, 17.802], [7.054, 5.27, 23.994], [1.819, 0.78, 16.419], [6.298, 1.173, 14.894], [0.659, 0.022, 24.417], [0.656, 7.023, 24.427], [5.906, 7.021, 24.42], [1.919, 6.262, 19.217], [9.507, 6.889, 20.76], [4.021, 0.128, 20.781], [4.468, 3.52, 22.892], [8.308, 8.767, 22.409], [7.943, 5.672, 16.363], [6.97, 6.623, 20.032], [0.334, 1.773, 22.604], [4.469, 7.019, 22.893], [4.595, 0.792, 16.134], [3.648, 8.863, 20.0], [7.214, 4.463, 18.659], [1.758, 9.032, 19.612], [2.931, 3.443, 13.044], [9.933, 4.237, 15.467], [0.923, 3.352, 13.83], [9.936, 5.059, 18.77], [8.366, 3.285, 17.052], [5.774, 8.532, 12.667], [4.225, 5.015, 14.716], [4.791, 3.583, 16.717], [8.64, 8.508, 16.055], [10.127, 10.093, 15.828], [1.227, 7.459, 13.657], [2.312, 3.73, 15.502], [0.757, 1.28, 14.033], [10.022, 6.766, 15.076], [0.031, 7.81, 17.587], [0.212, 0.059, 18.175], [3.948, 8.575, 15.716], [5.336, 6.76, 16.236], [1.144, 5.532, 16.882], [9.895, 2.205, 18.054]]}, "run_times": ["melt and quench of 2 cells with the learned potential PET-MAD, 64 runs (164 atoms): 2,555 to 6,030 s each on 4 vCPUs (AMD EPYC, Intel Xeon).", "r²SCAN relaxation, 128 runs (164 atoms): 91 to 1,056 s each on 16 vCPUs (AMD EPYC, Intel Xeon).", "HSE06 single point, 4 runs (164 atoms): 394 to 1,043 s each on 16 vCPUs (AMD EPYC, Intel Xeon)."]}